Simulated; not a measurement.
{"formula": "C8H12N2O4S2Zn", "space_group": "P2_1", "property": "orbital make-up of the electronic states", "method": {"name": "r²SCAN+rVV10, with Löwdin's projections of the states", "program": "our DFT code", "known_error": "In our tests on 61 crystals, our DFT code and VASP agreed within 0.05 eV on a centre and 1 point on a share nine times in ten, but another choice of orbitals often changes a share by 10 to 60% of itself, and typically moves a centre by 0.1 eV, or by 0.3 for an early metal's d and 0.7 for a metal's p."}, "notes": ["Our DFT code projects the states on free atoms' orbitals, made orthogonal by Löwdin's method, and our own script averages over energy, so counts and shares are approximate.", "A shell's centre is the mean energy of the middle 80% of its filled states, over all its element's atoms, and its marks are the means around their 10% and 90% points. Its count includes its share of the bonds, so a formally empty shell has one too.", "In our tests against measurement (in arXiv:1505.05245 and arXiv:2007.11150), r²SCAN put the d states of Zn and Cd 1.6 to 3.2 eV too high.", "Energies are from the valence-band top, and states are counted down to −12 eV, or −17 for Zn 3d. A shell may have gaps between its marks, so its centre is a mean and needn't be a level. Weight in a distant band can pull a mark far out, and the centre too.", "The shares of the highest filled and the lowest empty state are means over any states that are degenerate with them. Those within 0.3 eV can differ, since a flatter band nearby can outweigh that state.", "The rest of the states lies in shells that aren't named, such as most elements' outer s, or in no orbital, as between the atoms. Most metals' empty p shells aren't projected on, so their neighbours' counts and shares take in part of that weight.", "The remaining notes are on the crystal's structure and ground state.", "The gap in r²SCAN+rVV10 is typically 20 to 30% too narrow, by our tests."], "caution": "Some of these results are doubtful; see the notes after them.", "structure": {"cell": {"a": 9.553, "b": 5.609, "c": 10.261, "beta": 93.64}, "sites": [["N", "2a", 0.1529, 0, 0.1881], ["N", "2a", 0.1657, 0.2466, 0.7243], ["H", "2a", 0.0917, 0.1445, 0.1633], ["H", "2a", 0.1365, 0.9768, 0.9835], ["H", "2a", 0.1741, 0.9395, 0.6111], ["H", "2a", 0.185, 0.2966, 0.8196], ["H", "2a", 0.2025, 0.8915, 0.7833], ["H", "2a", 0.2648, 0.5722, 0.7037], ["H", "2a", 0.2593, 0.2596, 0.3045], ["H", "2a", 0.3208, 0.9597, 0.3303], ["H", "2a", 0.3515, 0.2677, 0.4856], ["H", "2a", 0.3737, 0.8682, 0.9561], ["H", "2a", 0.3905, 0.7101, 0.1058], ["H", "2a", 0.455, 0.439, 0.5988], ["Zn", "2a", 0.0501, 0.7668, 0.3032], ["C", "2a", 0.1273, 0.6207, 0.0545], ["C", "2a", 0.1305, 0.5201, 0.5346], ["C", "2a", 0.1848, 0.8758, 0.0652], ["C", "2a", 0.2224, 0.0096, 0.7022], ["C", "2a", 0.2344, 0.4212, 0.641], ["C", "2a", 0.2817, 0.0907, 0.2578], ["C", "2a", 0.3444, 0.8674, 0.0568], ["C", "2a", 0.3679, 0.3139, 0.5882], ["O", "2a", 0.0026, 0.5201, 0.5547], ["O", "2a", 0.081, 0.5256, 0.1561], ["O", "2a", 0.1324, 0.5224, 0.9465], ["O", "2a", 0.1823, 0.6073, 0.4345], ["S", "2a", 0.41, 0.0499, 0.6846], ["S", "2a", 0.4102, 0.1345, 0.1374]], "relaxed_in": "r²SCAN+rVV10", "starting_structure": "a measured one from the Crystallography Open Database"}, "values": {"filled_shells": {"N 2p": {"electrons_per_atom": 3.8, "centre_eV": -5.56, "lower_mark_eV": -9.6, "upper_mark_eV": -1.4}, "H 1s": {"electrons_per_atom": 0.7, "centre_eV": -6.2, "lower_mark_eV": -10.6, "upper_mark_eV": -2.8}, "Zn 3d": {"electrons_per_atom": 10.0, "centre_eV": -4.82, "lower_mark_eV": -6.1, "upper_mark_eV": -3.1}, "C 2p": {"electrons_per_atom": 2.6, "centre_eV": -5.81, "lower_mark_eV": -9.6, "upper_mark_eV": -3.0}, "O 2p": {"electrons_per_atom": 4.8, "centre_eV": -3.7, "lower_mark_eV": -7.8, "upper_mark_eV": -1.0}, "S 3p": {"electrons_per_atom": 4.1, "centre_eV": -2.22, "lower_mark_eV": -6.3, "upper_mark_eV": -0.1}}, "shares_within_0.3_eV_of_the_valence_band_top_percent": {"S 3p": 83, "H 1s": 6, "O 2p": 4, "C 2p": 3, "N 2p": 1, "the rest": 2}, "shares_within_0.3_eV_of_the_conduction_band_bottom_percent": {"C 2p": 37, "O 2p": 19, "S 3p": 14, "H 1s": 9, "N 2p": 1, "the rest": 19}, "shares_of_the_highest_filled_state_percent": {"S 3p": 85, "H 1s": 6, "C 2p": 3, "O 2p": 3, "N 2p": 1, "the rest": 2}, "shares_of_the_lowest_empty_state_percent": {"C 2p": 33, "S 3p": 18, "O 2p": 14, "H 1s": 11, "N 2p": 2, "the rest": 22}}, "ground_state": {"method": "r²SCAN+rVV10", "program": "our DFT code", "energy_above_hull_meV_per_atom": 191, "magnetic_order": "none"}, "notes_on_the_results": {"notes": ["What a shell has below the lowest energy that is counted, as in the 2s bands of N, O and F, is left out, so its count can be short. That limit may run through a band here, so the marks and centres of H 1s may depend on it."]}, "run_times": {"this_property": ["Our DFT code, r²SCAN+rVV10 single point with density of states (58 atoms, 45 k-points, 360-point k-mesh for the density of states): 2.9 min on 16 vCPUs (AMD EPYC)."]}}